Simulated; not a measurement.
{"formula": "MnPt5Cu4", "space_group": "Pmma", "property": "magnetic moments under pressure", "method": {"name": "r²SCAN, from cells of slightly less and more volume with the shape and atoms relaxed, at 0 K", "program": "dft", "known_error": "In our tests of r²SCAN on three strongly magnetic metals, the net moment's fall with pressure was within 12% of the measured one in two of them, but three times too small in YFe₂, and in 29 crystals whose d ln m/d ln V was 1 or more, another meta-GGA found no magnetic order in half, and typically differed by a factor of two in the rest."}, "notes": ["The values leave out spin–orbit coupling.", "The remaining notes are on the crystal's structure and ground state.", "r²SCAN can give a metal moments that are too large, or that the real one lacks, and can choose the wrong order."], "caution": "Some of these results are doubtful; see the notes after them.", "structure": {"cell": {"a": 4.36, "b": 14.232, "c": 4.414}, "sites": [["Mn", "2e", 0.25, 0, 0.2169], ["Pt", "2f", 0.25, 0.5, 0.709], ["Pt", "4k", 0.25, 0.1047, 0.7148], ["Pt", "4k", 0.25, 0.3027, 0.7089], ["Cu", "4k", 0.25, 0.2057, 0.2056], ["Cu", "4k", 0.25, 0.4015, 0.2046]], "relaxed_in": "r²SCAN", "starting_structure": "a calculated one from the Alexandria database"}, "values": {"log_moment_slope_with_log_volume": 0.39, "hydrostatic_bulk_modulus_GPa": 198}, "ground_state": {"method": "r²SCAN", "program": "dft", "energy_above_hull_meV_per_atom": 51, "magnetic_order": "antiferromagnetic"}, "notes_on_the_results": {"notes": ["With 2% less and more volume (steps of 0.02 in ln V), and the shape and atoms relaxed, in the same magnetic order, the pressure changes by +4.13 and −3.77 GPa, which is a bulk modulus of 198 GPa. Each 1% of volume changes a by 0.42%, b by −0.04% and c by 0.61%.", "The integral of the spin density's size, which is 0.46 μB per atom, changes by −0.78% when squeezed and by +0.76% when stretched, so d ln m/d ln V is 0.39.", "In this method a strain lowers the structure's energy, so it is mechanically unstable, and these results are for it with its symmetry kept.", "The remaining notes are on the crystal's structure and ground state.", "The crystal's relaxation began in space group P4/mmm with 10 atoms in the primitive cell, and didn't keep that symmetry.", "Against the structure on which the magnetic orders were first compared, the lowest one's relaxation strains the crystal by up to 2.1% and shifts atoms by up to 0.20 Å."]}, "run_times": {"this_property": ["r²SCAN relaxation in a fixed cell, 8 runs (40 atoms, 180 k-points, spin-polarised): from 2.9 min to 6.0 min (both of those: 3 steps) on 16 vCPUs (Intel Xeon), summing to 35 min."]}}